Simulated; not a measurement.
{"formula": "Ba3Er2O5F2", "space_group": "I4/mmm", "property": "band gap", "method": {"name": "HSE06, without phonons or spin–orbit coupling", "program": "our DFT code", "known_error": "In our tests on crystals other than halides to which it gave 4 to 6 eV, HSE06 missed 14 measured band gaps by 0.4 eV on average, nearly always too narrow, and 28 edges of absorption by as much, either way."}, "notes": ["Real 4f levels can lie within the gap, and absorb light below it.", "Coordinates of k are in the reciprocal axes of the conventional cell.", "The remaining notes are on the crystal's structure and ground state.", "Er is calculated as trivalent, with its 4f electrons held in the core, so their moment and levels are left out. Its PAW file is pslibrary's, regenerated with an added f projector that was set by agreement with VASP."], "values": {"band_gap_eV": 5.21, "gap_type": "direct", "valence_top_at": "Γ", "conduction_bottom_at": "Γ", "least_direct_gap_eV": 5.21}, "structure": {"cell": {"a": 4.359, "c": 22.367}, "sites": [["Ba", "2a", 0, 0, 0], ["Ba", "4e", 0, 0, 0.1763], ["Er", "4e", 0, 0, 0.405], ["O", "2b", 0, 0, 0.5], ["O", "8g", 0, 0.5, 0.1065], ["F", "4e", 0, 0, 0.2961]], "relaxed_in": "r²SCAN", "starting_structure": "a calculated one from the Alexandria database"}, "ground_state": {"method": "r²SCAN", "program": "our DFT code", "energy_above_hull_meV_per_atom": 8, "band_gap_eV": 4.26, "magnetic_order_without_4f_moments": "none"}, "notes_on_the_results": {"notes": ["The valence bands are as high at the zone-boundary point k = (0, 0, 1), to within 0.01 eV."]}, "run_times": {"this_property": ["Our DFT code, HSE06 single point with band energies (12 atoms, 25 k-points, bands at 4 k-points): 57 s on 16 vCPUs (Intel Xeon)."]}}